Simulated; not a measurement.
{"formula": "Nb9O21(PO4)", "space_group": "C2", "property": "spin–orbit splittings at the band edges", "method": {"name": "r²SCAN with spin–orbit coupling", "program": "dft", "known_error": "In our tests on 11 semiconductors with no atom heavier than tellurium, r²SCAN's split-off energies were typically 5% under the measured ones (in Carrier and Wei, arXiv:cond-mat/0403409), while its gaps are usually too narrow, and its spin splittings have had only one test against measurement (Sakano et al., arXiv:1205.3005)."}, "notes": ["The bands, and so the gap, were made self-consistent with spin–orbit coupling, with no atom moved.", "Coordinates of k are in the reciprocal axes of the conventional cell.", "The remaining notes are on the crystal's structure and ground state.", "The gap in r²SCAN is typically 20 to 30% too narrow, by our tests."], "values": {"r²SCAN_gap_without_the_coupling_eV": 2.72, "r²SCAN_gap_with_the_coupling_eV": 2.71, "valence_top_at": "near k = (0, 0.5, 0.5)", "conduction_bottom_at": "near k = (0.96, 0.26, −0.96)", "valence_spin_splitting_meV": 3, "conduction_spin_splitting_meV": 0}, "structure": {"cell": {"a": 22.137, "b": 3.833, "c": 15.653, "beta": 135}, "sites": [["Nb", "2a", 0, 0, 0], ["Nb", "4c", 0.1091, 0.9504, 0.891], ["Nb", "4c", 0.1134, 0.9526, 0.4427], ["Nb", "4c", 0.1707, 0.4612, 0.7841], ["Nb", "4c", 0.2182, 0.9632, 0.3273], ["P", "2b", 0, 0.207, 0.5], ["O", "2a", 0, 0.4699, 0], ["O", "4c", 0.0108, 0.9468, 0.2911], ["O", "4c", 0.0505, 0.4257, 0.6156], ["O", "4c", 0.0529, 0.9592, 0.9369], ["O", "4c", 0.065, 0.9882, 0.5145], ["O", "4c", 0.1126, 0.4483, 0.8609], ["O", "4c", 0.116, 0.9632, 0.1689], ["O", "4c", 0.1447, 0.4664, 0.4894], ["O", "4c", 0.1554, 0.9476, 0.8001], ["O", "4c", 0.1755, 0.9743, 0.3957], ["O", "4c", 0.2196, 0.4667, 0.7304], ["O", "4c", 0.2201, 0.9391, 0.0447], ["O", "4c", 0.2482, 0.9657, 0.6356]], "relaxed_in": "r²SCAN", "starting_structure": "a calculated one from the Materials Project"}, "ground_state": {"method": "r²SCAN", "program": "dft", "energy_above_hull_meV_per_atom": 0, "magnetic_order": "none"}, "notes_on_the_results": {"notes": ["Without the coupling, neither edge is a threefold level that lies clear of the other bands, so no split-off energy is given.", "Spins at the valence edge: the band's two branches lie 3.2 meV apart. The edge is a valley away from the k-points at which time reversal makes them meet, so it has no linear coefficient. Of such points the band comes nearest to the edge at the zone-boundary point k = (0.5, 0.5, 0), 46 meV lower, near which its branches part by 2αk, with α of 0.07 eV Å roughly along [0 0 1] and next to nothing across it.", "Spins at the conduction edge: the band's two branches lie within 1 meV of each other. The edge is a valley away from the k-points at which time reversal makes them meet, so it has no linear coefficient."]}, "run_times": {"this_property": ["r²SCAN+SOC single point with band energies (35 atoms, 24 k-points, with a search for the band edges over many further k-points): 2.6 min on 16 vCPUs (AMD EPYC)."]}}